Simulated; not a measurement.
{"conductor": "Ru (hcp)", "boundary": "Σ7 (0001) twist boundary", "disorientation_deg": 21.8, "guest": "Ti", "series": ["The resistance that guests add to the Σ7 (0001) twist boundary of Ru (hcp)", "The resistance that Ti adds to conductors' grain boundaries"], "method": "Landauer transmission at zero bias between two semi-infinite perfect crystals, from plane-wave PAW DFT in our DFT code, in r²SCAN, PBEsol and LAK (the meta-GGA of Lebeda, Aschebrock and Kümmel), all on one structure. The junction's potential comes from a slab of 161 atoms, with about 15 Å or more of each crystal, k-points that span 38 Å or more, a Gaussian smearing of 0.1 eV and no search for lower electronic states. Each crystal's potential comes from a bulk run of its own. The plane waves fade out smoothly around 450 eV in r²SCAN, 360 eV in PBEsol and 570 eV in LAK. The conductance per area, G, is averaged over the electrons' energies at 300 K, with the atoms at rest, and is summed over 675 inequivalent k-points in r²SCAN, which the program refined. With G₁ and G₂ the perfect crystals' ballistic conductances, the specific resistance is 1/G − (1/G₁ + 1/G₂)/2, a formula that takes the arriving electrons' directions to be randomised. 1 fΩ m² is 10⁻¹⁵ Ω m². Those sizes and methods are of the cell with 2.26 guests per nm². The clean boundary has the same cutoffs, in its own repeat.", "structure_found_by": "The clean boundary is flat, ordered and at 0 K. 5,149 trials on interatomic potentials, ranked by the learned potential PET-MAD, proposed its forms. r²SCAN relaxed the best in a periodic bicrystal, whose boundaries are about 13 Å apart, and this is the lowest that ended soundly, or the simplest that ties with it. It was then set between two perfect crystals at r²SCAN's lattice, which were held at the offset of that bicrystal's grains, and r²SCAN relaxed the 17 Å between them again, in a slab with about 7 Å or more of each. At 0.75 guests per nm², a learned potential proposed the guest's sites, r²SCAN relaxed 6 of them, and the lowest sound one was taken. Each denser cell starts from that site in a smaller repeat, with no new search, so it needn't be the lowest form at its coverage, and whether it would form wasn't calculated. Every cell was relaxed as a bicrystal with guests at one of its two boundaries, whose grains could part and slide, and then between perfect crystals as the clean one was. The guests are an ordered array, and not a random one. The dilute guest had no moment over 0.1 μB, so no cell has spin.", "tests": "On 15 ordered grain boundaries in 11 conductors, 25 Å of each crystal in the slab changed the resistance by at most 0.5%. Relaxing a region about 10 Å thicker around each of those boundaries changed its resistance by at most 2%. As a second code, SIESTA with TBtrans repeated 200 of our smaller ordered boundaries in PBEsol, on the same structures and by the same formula. Of those, 95 had a guest, and 183 were drawn at random. It gave no result on 2 more. Our DFT code's whole resistance differed from SIESTA's by a median 1.3%, and by at most 20%. In seven null tests, in which the guest was the host's own atom in a shaken supercell, the resistance came within 1.5% of the clean boundary's, and our margin for a real change is twice that. Without the refined run, what the guests add in the main method moved by a median 0.2% of the clean boundary's resistance, and by at most 3%, in 51 cells of 19 cases. A null test at copper's coherent twin was then 3.6% off, so without that run the margin is 7% at a boundary that reflects under a tenth.", "lab_check": "We found no usable measurement of what a known amount of an impurity adds to a boundary's resistance. On elemental metals' clean boundaries this method missed its lab check, as in earlier studies, since real polycrystals resisted up to several times as much.", "the_dilute_site": {"about": "In r²SCAN, PBEsol and RPBE, on r²SCAN's structures, scaled to each method's lattice, at a fixed length and at 0 K. A negative energy favours the boundary over the guest's lowest site in the bulk. In 20 tests, twice the area moved such an energy by about 0.04 eV on average (3 to 6% of the mean size), and by 0.2 eV at most. The lab check above isn't of these energies.", "sort": "in place of Ru", "distance_from_the_boundary's_plane_A": 1.07, "segregation_energy_eV": {"r²SCAN": -0.38, "PBEsol": -0.38, "RPBE": -0.34}}, "by_coverage": [{"guests_per_nm2": 0.75, "guests'_spacing_along_their_rows_and_between_those_A": [12.4, 10.8], "doubts": ["Some of these results are doubtful; see the notes after them."], "results": {"r²SCAN": {"specific_resistance_fOhm_m2": 0.644, "conductance_per_fOhm_m2": 0.8082, "perfect_crystal's_ballistic_conductance_per_fOhm_m2": 1.69, "percent_of_channels_reflected": 52.1, "percent_that_must_reflect_for_want_of_a_channel_at_the_same_wavevector_of_this_cell": 2.0, "program's_estimate_of_the_k_sum's_error_in_the_conductance_percent": 0.7}, "PBEsol": {"specific_resistance_fOhm_m2": 0.642, "conductance_per_fOhm_m2": 0.8077, "perfect_crystal's_ballistic_conductance_per_fOhm_m2": 1.68, "percent_of_channels_reflected": 51.8, "percent_that_must_reflect_for_want_of_a_channel_at_the_same_wavevector_of_this_cell": 2.0, "program's_estimate_of_the_k_sum's_error_in_the_conductance_percent": 0.8}, "LAK": {"specific_resistance_fOhm_m2": 0.651, "conductance_per_fOhm_m2": 0.8053, "perfect_crystal's_ballistic_conductance_per_fOhm_m2": 1.69, "percent_of_channels_reflected": 52.4, "percent_that_must_reflect_for_want_of_a_channel_at_the_same_wavevector_of_this_cell": 2.5, "program's_estimate_of_the_k_sum's_error_in_the_conductance_percent": 0.7}}, "clean_boundary's_specific_resistance_fOhm_m2": {"r²SCAN": 0.627, "PBEsol": 0.625, "LAK": 0.633}, "added_resistance_fOhm_m2": {"r²SCAN": 0.017, "PBEsol": 0.016, "LAK": 0.018}, "added_as_percent_of_the_clean": {"r²SCAN": 3, "PBEsol": 3, "LAK": 3}, "agreement": "The change is within our margin of 3% in every method.", "in_r²SCAN": {"guest's_neighbours_within_1.25_times_its_shortest_bonds_A": {"Ru": [2.55, 2.65, 2.68, 2.68, 2.7, 2.71, 2.72, 2.73, 2.74, 2.76, 2.82, 3.13, 3.25]}, "widening_over_the_clean_boundary_A": 0.01, "grains'_slide_from_the_start_A": 0.09, "largest_change_in_a_distance_under_3.5_A_from_the_start_A": 0.06, "guest's_Bader_charge_e": 1.45}, "notes_on_the_results": {"doubts": ["In r²SCAN and PBEsol and LAK this cell or the clean one lacks the second, refined self-consistent run, so their difference is less sure."]}}, {"guests_per_nm2": 2.26, "guests'_spacing_along_their_rows_and_between_those_A": [7.2, 6.2], "doubts": ["Some of these results are doubtful; see the notes after them."], "results": {"r²SCAN": {"specific_resistance_fOhm_m2": 0.679, "conductance_per_fOhm_m2": 0.7865, "perfect_crystal's_ballistic_conductance_per_fOhm_m2": 1.69, "percent_of_channels_reflected": 53.4, "percent_that_must_reflect_for_want_of_a_channel_at_the_same_wavevector_of_this_cell": 4.0, "program's_estimate_of_the_k_sum's_error_in_the_conductance_percent": 0.7}, "PBEsol": {"specific_resistance_fOhm_m2": 0.676, "conductance_per_fOhm_m2": 0.7858, "perfect_crystal's_ballistic_conductance_per_fOhm_m2": 1.68, "percent_of_channels_reflected": 53.1, "percent_that_must_reflect_for_want_of_a_channel_at_the_same_wavevector_of_this_cell": 4.0, "program's_estimate_of_the_k_sum's_error_in_the_conductance_percent": 0.7}, "LAK": {"specific_resistance_fOhm_m2": 0.687, "conductance_per_fOhm_m2": 0.7827, "perfect_crystal's_ballistic_conductance_per_fOhm_m2": 1.69, "percent_of_channels_reflected": 53.8, "percent_that_must_reflect_for_want_of_a_channel_at_the_same_wavevector_of_this_cell": 4.0, "program's_estimate_of_the_k_sum's_error_in_the_conductance_percent": 0.7}}, "clean_boundary's_specific_resistance_fOhm_m2": {"r²SCAN": 0.627, "PBEsol": 0.625, "LAK": 0.633}, "added_resistance_fOhm_m2": {"r²SCAN": 0.051, "PBEsol": 0.051, "LAK": 0.054}, "added_as_percent_of_the_clean": {"r²SCAN": 8, "PBEsol": 8, "LAK": 9}, "agreement": "All 3 methods with a value have it raise the resistance, by 8% to 9%.", "in_r²SCAN": {"guest's_neighbours_within_1.25_times_its_shortest_bonds_A": {"Ru": [2.49, 2.64, 2.64, 2.67, 2.71, 2.73, 2.76, 2.76, 2.77, 2.79, 2.8, 3.16]}, "widening_over_the_clean_boundary_A": 0.04, "grains'_slide_from_the_start_A": 0.7, "largest_change_in_a_distance_under_3.5_A_from_the_start_A": 0.62, "guest's_Bader_charge_e": 1.45}, "notes_on_the_results": {"doubts": ["From its start at the searched site the grains slid by 0.7 Å, and neighbours' distances changed by up to 0.6 Å. So the boundary has changed its form, and the added resistance includes that.", "In r²SCAN and PBEsol and LAK this cell or the clean one lacks the second, refined self-consistent run, so their difference is less sure."]}}], "the_boundary": {"about": "In r²SCAN, for the clean boundary in the periodic bicrystal. A bond joins atoms within 3.24 Å. An atom is disturbed if its neighbours lie, as a root mean square, over a tenth of the shortest bond from their places in either grain.", "lattice_constants_A": [2.704, 2.704, 4.262], "energy_J_m2": 1.159, "excess_volume_A3_per_A2": 0.14, "repeat's_area_A2": 44.3, "the_boundary's_plane_is": "no mirror or glide plane", "disturbed_atoms_per_nm2": 31.6, "net_bonds_missing_per_nm2": 6.8, "shortest_distances_A": {"bicrystal": {"Ru–Ru": 2.48}, "bulk": {"Ru–Ru": 2.64}}}, "structure_at_2.26_guests_per_nm2": {"guest's_place_among_the_atoms_between_counted_from_0": 27, "repeat_in_the_plane_A": [[6.1959, -3.5772, 0.0], [6.1959, 3.5772, 0.0]], "lower_crystal": {"fills_the_heights_below_A": 4.333, "vectors_A": [[2.6554, -0.511, 0.0], [-0.8851, 2.5551, 0.0], [0.0, 0.0, 4.2623]], "atoms_A": [["Ru", -2.556, 1.769, 5.398], ["Ru", -1.376, 0.747, 7.529]]}, "atoms_between_A": [["Ru", 3.642, -1.808, 5.414], ["Ru", 2.753, 0.747, 5.405], ["Ru", 8.062, -0.278, 5.402], ["Ru", 7.18, 2.275, 5.417], ["Ru", 6.294, -2.32, 5.399], ["Ru", 5.411, 0.232, 5.407], ["Ru", 10.719, -0.788, 5.396], ["Ru", 11.015, 0.748, 7.541], ["Ru", 5.705, 1.771, 7.536], ["Ru", 9.246, -1.307, 7.535], ["Ru", 8.363, 1.25, 7.544], ["Ru", 1.284, 0.231, 7.543], ["Ru", 3.928, -0.285, 7.548], ["Ru", 6.582, -0.788, 7.568], ["Ru", 8.06, -0.3, 9.644], ["Ru", 10.703, -0.78, 9.645], ["Ru", 2.76, 0.755, 9.649], ["Ru", 6.307, -2.329, 9.658], ["Ru", 5.401, 0.233, 9.677], ["Ru", 7.189, 2.263, 9.679], ["Ru", 3.659, -1.814, 9.693], ["Ru", 5.698, 1.842, 11.731], ["Ru", 8.358, 1.219, 11.753], ["Ru", 1.351, 0.195, 11.758], ["Ru", 11.027, 0.759, 11.818], ["Ru", 3.923, -0.308, 11.809], ["Ru", 9.244, -1.289, 11.817], ["Ti", 6.515, -0.79, 11.881], ["Ru", 3.075, 0.847, 14.064], ["Ru", 4.861, -1.23, 14.101], ["Ru", 6.597, -3.25, 14.098], ["Ru", 7.619, -0.702, 14.107], ["Ru", 10.153, -0.208, 14.104], ["Ru", 5.741, 1.299, 14.122], ["Ru", 8.411, 1.912, 14.138], ["Ru", 6.919, 2.365, 16.189], ["Ru", 7.803, -2.248, 16.198], ["Ru", 4.268, 1.843, 16.2], ["Ru", 8.705, 0.335, 16.211], ["Ru", 6.049, -0.21, 16.214], ["Ru", 3.405, -0.699, 16.232], ["Ru", 5.158, -2.752, 16.247], ["Ru", 7.526, -0.708, 18.331], ["Ru", 3.09, 0.826, 18.325], ["Ru", 5.752, 1.329, 18.338], ["Ru", 4.868, -1.219, 18.338], ["Ru", 6.633, -3.262, 18.337], ["Ru", 10.177, -0.203, 18.333], ["Ru", 8.404, 1.852, 18.341], ["Ru", 8.701, 0.311, 20.47], ["Ru", 6.93, 2.357, 20.463], ["Ru", 5.161, -2.755, 20.478], ["Ru", 3.389, -0.708, 20.476], ["Ru", 7.818, -2.243, 20.476], ["Ru", 6.046, -0.199, 20.471], ["Ru", 4.273, 1.845, 20.472]], "upper_crystal": {"fills_the_heights_above_A": 21.538, "vectors_A": [[2.6554, 0.511, 0.0], [-1.7702, 2.0441, 0.0], [0.0, 0.0, 4.2623]], "atoms_A": [["Ru", 2.505, 3.888, 20.473], ["Ru", 3.98, 3.377, 22.604]]}}, "run_times": ["r²SCAN relaxation between two leads, in our DFT code (105 atoms): 12 s on one H200.", "r²SCAN relaxation of a bicrystal and its third vector, in our DFT code, 4 runs (84 to 252 atoms): 40 to 2,000 s each on 32 vCPUs (AMD EPYC 9755, Intel Xeon).", "r²SCAN relaxation between two leads, in our DFT code, 2 runs (105 to 315 atoms): 254 to 1,505 s each on 32 vCPUs (AMD EPYC 9755, Intel Xeon).", "r²SCAN transmission in our DFT code, 2 runs (161 to 483 atoms): 102 to 1,077 s each on one H100.", "PBEsol transmission in our DFT code (483 atoms): 993 s on one H100.", "LAK transmission in our DFT code, 2 runs (161 to 483 atoms): 118 to 3,193 s each on one H100.", "PBEsol transmission in our DFT code, 2 runs (161 atoms): 869 to 8,743 s each on 32 vCPUs (AMD EPYC, Intel Xeon).", "r²SCAN transmission in our DFT code (161 atoms): 3,509 s on 32 vCPUs (AMD EPYC).", "LAK transmission in our DFT code (161 atoms): 4,990 s on 32 vCPUs (Intel Xeon)."]}